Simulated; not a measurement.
{"formula": "LuOF", "space_group": "P2_1/c", "property": "relaxed structure and formation energy", "method": {"name": "r²SCAN", "program": "dft", "known_error": "On oxides and halides in our tests, it missed measured formation enthalpies by 0.07 eV per atom and volumes by 1% on average. Its competing phases and elements may have used any of our builds. Put on one zero, their energies agreed within 0.13 meV per atom in nine of ten, but about one magnetic run in fifty ended in another state."}, "notes": ["A learned potential took the relaxation's first steps, and DFT finished it. No distortion of lower symmetry was looked for, except any that an order of spins or orbitals brings, so the crystal may be unstable against one.", "The hull is built from a list of measured and predicted phases of these elements, in the same method. Most of those were relaxed by a learned potential and then loosely by DFT, which in a few left the potential's cell as it was.", "The formation energy is relative to hcp Lu (ferromagnetic in r²SCAN, unlike the real metal; the moments lower that metal by about 25 meV per Lu atom), O₂ molecules and F₂ molecules.", "The relaxed crystal is itself among the listed phases, one from the Materials Project.", "The gap in r²SCAN is typically 20 to 30% too narrow, by our tests."], "values": {"formation_energy_eV_per_atom": -4.149, "energy_above_hull_meV_per_atom": 0, "cohesive_energy_eV_per_atom": 6.83, "band_gap_eV": 5.21, "gap_is_direct": false, "least_direct_gap_eV": 5.29, "density_g_per_cm3": 8.74, "volume_Å3_per_atom": 13.3, "magnetic_order": "none", "dimensions_of_bonding": 3, "is_polar": false, "nearest_neighbours_Å": {"Lu–O": 2.18, "Lu–F": 2.24}, "neighbours": {"Lu": "4 O (1 at 2.18, 2 at 2.20 and 1 at 2.24 Å) and 3 F (1 at 2.24, 1 at 2.31 and 1 at 2.37 Å)", "O": "4 Lu (1 at 2.18, 2 at 2.20 and 1 at 2.24 Å)", "F": "3 Lu (1 at 2.24, 1 at 2.31 and 1 at 2.37 Å)"}, "shortest_distances_of_other_pairs_Å": {"Lu–Lu": 3.41}, "lowest_mixture_of_other_formulas": [{"formula": "Lu3O2F5", "space_group": "Pnma", "share_of_atoms": 0.667, "formation_energy_eV_per_atom": -4.262, "structure_is_from": "the Materials Project"}, {"formula": "Lu2O3", "space_group": "Ia-3", "share_of_atoms": 0.333, "formation_energy_eV_per_atom": -3.86, "structure_is_from": "the Materials Project"}], "energy_above_that_mixture_meV_per_atom": -21}, "structure": {"cell": {"a": 5.471, "b": 5.394, "c": 5.489, "beta": 99.86}, "sites": [["Lu", "4e", 0.1935, 0.0261, 0.2867], ["O", "4e", 0.0395, 0.7471, 0.5105], ["F", "4e", 0.4444, 0.1786, 0.6513]], "relaxed_in": "r²SCAN", "before_relaxation": {"source": "a calculated one from the Materials Project", "space_group": "P2_1/c", "cell": {"a": 5.402, "b": 5.339, "c": 5.427, "beta": 99.81}, "sites": [["Lu", "4e", 0.1937, 0.0258, 0.2872], ["O", "4e", 0.0404, 0.7468, 0.5105], ["F", "4e", 0.443, 0.1746, 0.6555]]}}, "notes_on_the_results": {"notes": ["Through its 4 O and 3 F, Lu shares edges with 7 Lu, and corners with 4 Lu.", "Another structure of this formula, one built by analogy with a form of ErOF, in space group R-3m, lies 18 meV per atom above the crystal.", "No moments survive from a start with parallel spins.", "The band gap is indirect, from a point near k = (0.09, 0, 0.47) to Γ. The least direct gap lies at Γ. Here k is in the reciprocal axes of the conventional cell."]}, "run_times": {"relaxation_and_ground_state": ["The learned potential PET-MAD, first guess at the structure, which DFT may not use (12 atoms): 10 s on 4 vCPUs (AMD EPYC).", "r²SCAN single point (12 atoms, 72 k-points, spin-polarised): 27 s on 4 vCPUs (Intel Xeon).", "r²SCAN single point (12 atoms, 240 k-points): 9 s on 16 vCPUs (Intel Xeon).", "r²SCAN relaxation (12 atoms, 72 k-points, 5 steps): 8 s on 4 vCPUs (AMD EPYC 9R45).", "r²SCAN single point with band energies (12 atoms, 72 k-points, bands at 130 k-points): 9 s on 16 vCPUs (AMD EPYC).", "r²SCAN single point with band energies (12 atoms, 72 k-points, bands at 37 k-points): 9 s on 4 vCPUs (Intel Xeon 6975P-C).", "Together these used 8.4 vCPU-minutes."]}}